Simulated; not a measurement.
{"formula": "KCa(NH2)3", "space_group": "P2_1/c", "property": "surface energy and band edges", "of": {"face": "(0 0 1)", "termination": "NH2, with Ca at 0.13 Å beneath it as cut"}, "method": {"name": "r²SCAN on a slab", "program": "dft"}, "notes": ["The cut breaks 7.9 Ca–N (2.45 to 2.53 Å) and 7.9 K–N (2.95 to 3.03 Å) bonds per nm², for the two new faces together.", "The slab is bare and stoichiometric. A learned potential (PET-OMat) chose its cut and starting positions, from which r²SCAN relaxed it, with its middle held.", "The remaining notes are on the crystal's structure and ground state.", "The gap in r²SCAN is typically 20 to 30% too narrow, by our tests."], "caution": "Some of these results are doubtful; see the notes after them.", "values": {"surface_energy_J_per_m2": null, "ionisation_energy_eV": null, "electron_affinity_eV": null}, "structure": {"cell": {"a": 6.638, "b": 11.503, "c": 6.643, "beta": 107.51}, "sites": [["K", "4e", 0.2485, 0.088, 0.1132], ["Ca", "4e", 0.3389, 0.7382, 0.5857], ["N", "4e", 0.0917, 0.6644, 0.7643], ["N", "4e", 0.303, 0.5895, 0.3132], ["N", "4e", 0.4011, 0.1711, 0.567], ["H", "4e", 0.0557, 0.5921, 0.8355], ["H", "4e", 0.0462, 0.2106, 0.7732], ["H", "4e", 0.1453, 0.5902, 0.2318], ["H", "4e", 0.2477, 0.1626, 0.5658], ["H", "4e", 0.3457, 0.5088, 0.2773], ["H", "4e", 0.4468, 0.0863, 0.5638]], "relaxed_in": "r²SCAN", "starting_structure": "a calculated one from the Materials Project", "slab": {"atoms": 132, "thickness_A": 19.0, "surface_cell": {"a": 6.64, "b": 11.5, "gamma": 90.0}}}, "ground_state": {"method": "r²SCAN", "program": "dft", "energy_above_hull_meV_per_atom": 0, "magnetic_order": "none"}, "notes_on_the_results": {"notes": ["More than 3.5 Å below the face, neighbouring atoms move 0.5 Å against each other as the slab relaxes, so it may no longer be a piece of this crystal. So its figures are unreliable, and none is given as a value."], "on_the_method": {"known_error": "None applies, since it gives no value."}}, "run_times": {"this_property": ["The learned potential PET-OMat, first guess at the structure, which DFT may not use (44 atoms): 18 s on 4 vCPUs (AMD EPYC).", "The learned potential PET-OMat, screening and relaxations of candidate slabs, 4 runs: from 2.8 min (at most 128 atoms, 1 face) to 31 min (at most 200 atoms, 10 faces) on 16 vCPUs (AMD EPYC), summing to 47 min.", "r²SCAN relaxation in a fixed cell, 8 runs (cell with vacuum): from 20 s (44 atoms, 9 k-points, 8 steps) to 94 s (132 atoms, 6 k-points, 11 steps) on 16 vCPUs (AMD EPYC), summing to 6.2 min.", "r²SCAN single point, 13 runs: from 9 s (44 atoms, 32 k-points) to 45 s (132 atoms, 8 k-points, cell with vacuum) on 16 vCPUs (AMD EPYC), summing to 5.2 min.", "r²SCAN single point (44 atoms, 4 k-points, cell with vacuum): 16 s on 4 vCPUs (AMD EPYC).", "r²SCAN single point with band energies, 4 runs (cell with vacuum): from 41 s (88 atoms, 16 k-points, bands at 20 k-points) to 72 s (132 atoms, 8 k-points, bands at 14 k-points) on 16 vCPUs (AMD EPYC), summing to 4.1 min.", "r²SCAN single point with band energies, 2 runs (44 atoms, bands at 1 k-point): 17 s (20 k-points) and 19 s (18 k-points) on 4 vCPUs (Intel Xeon).", "HSE06 single point with band energies (44 atoms, 18 k-points, bands at 1 k-point): 21 s on 16 vCPUs (AMD EPYC).", "HSE06 single point, 3 runs (4 k-points, cell with vacuum): from 18 s (44 atoms) to 72 s (88 atoms) on 16 vCPUs (AMD EPYC), summing to 2.5 min.", "Together these used 18 vCPU-hours.", "These runs were for 4 cuts of its faces together."]}}